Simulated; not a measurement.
{"property": "core-level binding energies and their shifts (XPS)", "molecule": "AlMe2F", "molecule_name": "fluorodimethylaluminium", "structure_from": "One conformer of a single free molecule, which r²SCAN+rVV10 in our DFT code relaxed from the learned potential OrbMol's. Some such vapours are largely dimers, and some of these compounds may never have been made.", "series": ["Core levels of compounds of Al, as free molecules, changing the ligands"], "definition": "A binding energy is the energy that takes one electron out of that atom's core shell, with the other electrons relaxed and the nuclei held, as in the main line of an X-ray photoelectron spectrum (XPS). It counts from the vacuum level. A shift is this line less the other, so that a positive one is a higher binding energy. Its initial-state part is the change in the depth of the shell's Kohn–Sham level without a hole, and its final-state part is the rest, which is negative where the hole is better screened. Satellites, multiplets and vibrations are left out.", "method": "Plane-wave PAW DFT in VASP 6.6.1, in r²SCAN, HSE06, RPBE and PBEsol, all on that one structure, with a cutoff of 450 eV, real-space projectors, Gaussian smearing of 0.05 eV and a cube 16 Å wide, with the Coulomb kernel cut off. The PAW files are Al_GW, C, H and F. Each energy is the difference of two self-consistent total energies, with and without the hole (ΔSCF). The hole is spherical and has no spin, and the rest of the core is frozen. The runs have no spin. The electron leaves the molecule. With a hole the bands' fillings are held, with few or no empty bands, so VASP's warnings of too few bands and of their order are expected. The energy is minimised until a step gains under 3 meV, or for at most 40 steps (twice, if those still gain over 30), in PBEsol from the ground state's orbitals, and then in each other functional from the last one's. That aims at the state which grows out of the ground state, though where the hole pulls an empty level down, electrons can drift into it. Charges are Bader's, from critic2, and count the hole's own. They're only a rough guide to a shift, since a hole makes its atom's basin swell, and the border between two atoms of one element moves easily.", "scale": "The calculation gives only differences, so each functional is made to match one measured line of each element, which no shift depends on: Al 2p3/2 at 72.7 eV from the Fermi level in aluminium (as given by Preobrajenski et al., 2021), with HSE06 made to match r²SCAN on AlCl3 gas instead; C 1s at 290.84 eV in CH4 gas (as given by Wang and Chong, 2025); F 1s at 694.31 eV in HF gas (as given by Beach, 1985). ", "known_errors": "Our lab check was on free molecules. r²SCAN missed 90 measured shifts between two gases or two atoms of one by 0.14 eV on average, or 7% of their mean size (HSE06 by 0.16 eV, RPBE by 0.21 eV and PBEsol by 0.17 eV), and by 0.8 at most, and had the right sign in 86 of the 86 of 0.2 eV or more. That met our own marks. It didn't cover all of this molecule's elements. The scale of Al is set in a metallic crystal, and carries over to other materials less well. On such scales r²SCAN's binding energies of gases were off from measurements by -0.1 to +0.1 eV for Sn, -1.2 to -0.3 eV for Ti, -1.1 to -0.3 eV for Cr, +0.3 to +0.4 eV for Fe and +0.2 to +0.9 eV for Co (at most 0.3%), and no other element was tested. A distance between such a line and another element's has that error too, and shifts between like compounds should be surer. On the molecules by which we chose the PAW files, r²SCAN's shifts differed on average from those of all-electron PySCF, whose whole core relaxes, by 0.15 eV for Al (6%; 6 molecules; 0.09 eV in the final-state part alone), 0.05 eV for C (1%; 10 molecules; 0.03 eV in the final-state part alone) and 0.03 eV for F (3%; 8 molecules; 0.01 eV in the final-state part alone). A line also depends on its structure: bonds 0.02 Å shorter moved one molecule's Hf 4f by 0.22 eV.", "second_code": "PySCF repeated the shifts on the same structures, also with a spherical hole that has no spin, but always in the line's own shell, and with the whole core relaxed. Its r²SCAN has all electrons, scalar relativity (X2C), and Dyall's triple-zeta basis, with its core functions on the hole's atom. That missed 84 of our check's measured shifts by 0.14 eV on average, or 7%, where VASP's r²SCAN missed them by 0.13. Its CCSD(T) correlates the valence of a Hartree–Fock state, in which our own script holds the hole as a fixed potential. It has no relativity, and def2-TZVP, which is uncontracted on the hole's atom. That missed 59 of our check's measured shifts by 0.07 eV on average, or 3%, where VASP's r²SCAN missed them by 0.10.", "lines": [{"line": "Al 2p3/2", "atom": "Al1", "which_is": "Al bonded to F and 2 C", "atoms_like_it_with_itself": 1, "bond_lengths_ang": {"F": [1.66], "C": [1.94, 1.94]}, "binding_energy_eV": {"r²SCAN": 80.47, "HSE06": 80.46, "RPBE": 80.37, "PBEsol": 80.4}, "shifts": [{"from": "free AlCl3's Al bonded to 3 Cl", "eV": {"r²SCAN": -2.17, "HSE06": -2.18, "RPBE": -2.02, "PBEsol": -2.01}, "initial-state_part_in_r²SCAN_eV": -2.67, "final-state_part_in_r²SCAN_eV": 0.5}], "that_shift_in_PySCF": {"eV": {"r²SCAN": -2.14, "CCSD(T)": -2.13}}, "in_r²SCAN": {"bader_charge_without_and_with_the_hole_e": [2.31, 2.47]}}, {"line": "C 1s", "atom": "C2", "which_is": "C bonded to 3 H and Al", "atoms_like_it_with_itself": 2, "bond_lengths_ang": {"H": [1.09, 1.09, 1.09], "Al": [1.94]}, "binding_energy_eV": {"r²SCAN": 289.94, "HSE06": 289.98, "RPBE": 289.92, "PBEsol": 290.03}, "shifts": [{"from": "free CH4's C bonded to 4 H", "eV": {"r²SCAN": -0.9, "HSE06": -0.86, "RPBE": -0.92, "PBEsol": -0.81}, "initial-state_part_in_r²SCAN_eV": -0.12, "final-state_part_in_r²SCAN_eV": -0.78}], "that_shift_in_PySCF": {"eV": {"r²SCAN": -0.92, "CCSD(T)": -0.95}}, "in_r²SCAN": {"bader_charge_without_and_with_the_hole_e": [-0.78, -1.38]}}, {"line": "F 1s", "atom": "F3", "which_is": "F bonded to Al", "atoms_like_it_with_itself": 1, "bond_lengths_ang": {"Al": [1.66]}, "binding_energy_eV": {"r²SCAN": 691.35, "HSE06": 691.27, "RPBE": 691.22, "PBEsol": 691.36}, "shifts": [{"from": "free HF's F bonded to H", "eV": {"r²SCAN": -2.96, "HSE06": -3.04, "RPBE": -3.09, "PBEsol": -2.95}, "initial-state_part_in_r²SCAN_eV": -1.4, "final-state_part_in_r²SCAN_eV": -1.56}], "that_shift_in_PySCF": {"eV": {"r²SCAN": -2.93, "CCSD(T)": -2.85}}, "in_r²SCAN": {"bader_charge_without_and_with_the_hole_e": [-0.86, 0.0]}}], "agreement_of_the_functionals": {"shifts_whose_sign_they_agree_on": 3, "shifts_whose_sign_they_disagree_on": 0, "their_mean_span": "0.14 eV, or 7% of the shifts' mean size"}, "structure": {"about": "In Å. The atoms with lines are numbered.", "atoms": ["Al1 0.00 0.00 0.00", "C2 -1.89 0.13 -0.39", "F3 0.67 -1.51 -0.14", "H -2.48 -0.43 0.35", "H -2.13 -0.31 -1.36", "H -2.26 1.16 -0.39", "C 1.18 1.45 0.52", "H 0.70 2.13 1.23", "H 1.45 2.05 -0.34", "H 2.11 1.09 0.97"]}, "run_times": ["a molecule's ground state and core hole in PySCF, in r²SCAN, 3 runs (10 atoms): 74 to 94 s each on 16 vCPUs (AMD EPYC, Intel Xeon).", "a molecule's ground state and core hole in PySCF, in CCSD(T), 3 runs (10 atoms): 150 to 205 s each on 16 vCPUs (AMD EPYC, Intel Xeon)."]}